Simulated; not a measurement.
{"film": "amorphous In–Ga–Zn oxide (In:Ga:Zn = 5:1:3)", "defect": "one Cl in place of an O", "series": "Cl atoms in place of O in amorphous In–Ga–Zn oxide (In:Ga:Zn = 5:1:3), from site to site", "method": "Plane-wave PAW DFT in our DFT code, at the one k-point (¼, ¼, ¼) and at the film's own fixed lattice. r²SCAN found the structures, with the middle of a smooth cutoff at 330 eV in the searches and then at 540 eV. HSE06, DD-PBE0 and HISS are single points at those structures, at 510 eV. DD-PBE0 has 1/ε∞ = 0.255 of exact exchange, by the film's calculated ε∞, and HISS is a double range-separated hybrid. An even number of electrons was relaxed without spin, and then tested for a lower magnetic state in r²SCAN, but not in the hybrids. \"HSE06, relaxed\" is no single point, but has each structure converged again in HSE06. At each charge DFT relaxed starting structures about the site. Where a first round of those gave a form of the wanted sort, with an even number of electrons, a learned potential proposed more. The lowest form of that sort was taken, which needn't be the lowest in the cell. Where hops were searched, it then settled, step by step, into any lower minimum that it reaches with its charge kept, either over less than 0.2 eV or, if that minimum is no hop away, by a way no higher than its lowest hop. The film wasn't annealed about it. At +1 it's the ion Cl⁻ at the chosen O's site, or within 2.5 Å of it. At −1, r²SCAN searched for a form that traps two further electrons on metals, of which one lies within 4.2 Å of that site or of the ion. Where there is none, or the level (+1/−1) lies over the conduction edge, it's a shallow donor as far as this search shows, and any such trap is at most metastable. Its starts had the ion at or beside its site, so that form and level are for an ion that has had no time to diffuse away. Parting into a neutral vacancy and a distant ion is often lower, and is estimated apart, where both were calculated. That adds the vacancy's formation energy to that of the added ion that is its cell's lowest in r²SCAN, with no interaction or barrier. Charge 0 wasn't searched, since all three traps of one electron that we tested gave it to the band in a larger cell. A formation energy has the Fermi level at the same method's conduction edge, counts Cl from ½Cl₂ and O from ½O₂ at rest, and has Kumagai and Oba's correction for a charge's images. A level (q/q′) is the Fermi level at which those charges' lowest forms tie. Unless they say otherwise, levels are counted from the same method's conduction edge in the perfect cell, with its atoms at rest, so a positive one is in the band. The valence edge is that cell's highest filled level, and a level under it means that the holes would rather be in the band. Two charges' forms may lie at different places, and what is calculated from both then includes the energy of that move. The edges are from a 2×2×2 mesh through Γ. Electrons that spread over more than a quarter of the atoms are the band's, and give no value. Atoms' charges and spins, lengths and harmonic wavenumbers are r²SCAN's, the last with all but the defect's own atoms held. A free energy adds the ideal gases, those atoms' modes and an O₂'s spin states, less the chosen O's three modes for each O of the film that those atoms include or replace, and no other change in the film's vibrations or edges. To see whether the glass itself had relaxed, each of r²SCAN's forms was undone and relaxed, which can miss a gain. A form one hop away wasn't, and may include one. It's the end of a hop that was recorded, and others may end lower. In, Ga and Zn count as bonded to O, F or N within 2.65, 2.35 and 2.5 Å, and to Cl within 0.35 more. Two anions are bonded within 2.1 Å, or 2.3 with Cl. A metal's count of O leaves out an added O₂. Its bond to O is broken or made if it passes that length by 0.15 Å on both sides. Coordinates are in Å from the middle of the defect's anions, or from the O that has most of a lone hole, as are a form's distances to the chosen site and to other forms. The film's change leaves out any atom that is added or taken out, with its bonds.", "film's_making": "The film is modelled by 6 cubic, periodic and stoichiometric cells of 168 atoms, with no surface and no hydrogen of their own. A learned potential cooled each from a melt, at 10 K/ps from 1,900 to 700 K, at no pressure. 2 more of this film's cells were dropped for beginning to crystallise. r²SCAN relaxed the cells to zero pressure, though a cube keeps a shear stress of about 1 GPa, and aged them: it put a vacancy (neutral, and +2) or a proton at each O, or a hydride beside each metal atom, relaxed, undid that and relaxed again, and kept any form that was over 0.04 eV lower with no O–O or metal–metal bond. A wider search can still find lower ones. A sputtered or ALD film isn't made so, and its structure may differ.", "known_errors": "At 30 sites of ten such defects in three compositions, r²SCAN's search was repeated with up to twice the starts and other random shakes. Of their 55 forms, 51 kept their energy within 0.05 eV. The other four differed by 0.3 to 0.5 eV (20 to 35% of r²SCAN's mean gap), two each way, so a search can miss a lower form. The two that fell were among the five traps beside F or Cl, so the level (+1/−1) may well be too high, there by 0.15 eV. In cells four times as large, relaxed again in r²SCAN at the lower cutoff and with no new search, 55 formation energies moved by 0.13 eV, and 39 levels by 0.12 (root mean squares; both about 9% of that gap). Those of charged added O, of two holes and of two trapped electrons moved by up to 0.5. At the same structures, 16 r²SCAN levels differed in VASP by 0.04 eV, and 47 formation energies by 0.08 (root mean squares; 3 and 6% of that gap). At 15 sites this defect's formation energy at +1 was higher there, by 0.13 eV (9%) on average, for a reason that we haven't traced. From each method's conduction edge, 27 two-electron levels of added O, and of N, F or Cl in an O's place, lay on average 0.60 eV higher in r²SCAN than in the RPA with G₀W₀'s edge, and 0.42 higher in HSE06 (20 and 14% of G₀W₀'s gap). DD-PBE0's and HISS's differed from the RPA's by 2 and 4% of it (root mean squares).", "lab_check": "No energy or level of this defect in an amorphous film was compared with a measurement, so those and their trends with composition are unchecked. In crystals, the enthalpies of making ZnCl₂, GaCl₃ and InCl₃ from their metals' oxides and Cl₂, with O₂ given off, were compared with measured ones, at 298 K and with r²SCAN's harmonic modes. HSE06's were 0.06 eV off for each Cl (a root mean square; 25% of these small enthalpies), within our bar of 0.2 eV, r²SCAN's 28%, DD-PBE0's 24% and HISS's 9%. HSE06's changes between metals were off by 12% of the measured changes, within our bar of 50%. None has dispersion, which would lower these open crystals, so errors may cancel there. HSE06's gap of amorphous InGaZnO₄ is 21% under measured ones, and DD-PBE0's and HISS's are 8 to 9% over.", "cell": {"atoms": "In40 Ga8 Zn24 O96", "side_Å": 12.89, "film's_density_g/cm³": 6.31}, "site": "cell 1, site 163 (In2Zn), an O that was chosen at random, apart from its cell's others", "that_O_in_the_perfect_film": {"its_metals_(and_how_many_O_each_has)": "Zn at 1.99 Å (5 O), In at 2.05 Å (5 O), In at 2.09 Å (6 O)", "Bader_charge_e": -1.27, "electron's_potential_energy_over_the_mean_at_O_eV": 0.61, "atoms_within_3.5_Å_of_it_xyz": "O 0.00 0.00 0.00; Zn 0.83 1.71 0.61; In 1.13 -1.69 -0.22; In -1.11 0.92 -1.52; O -1.21 1.10 2.32; O -0.37 2.77 -0.66; O 1.60 -1.60 1.78; O 2.65 1.29 -0.28; In 0.42 -0.18 3.04; O 1.71 -1.28 -2.23; O -2.06 -0.97 -2.09; Zn -1.55 -2.59 1.14; O -0.61 -3.15 -0.44; O -3.01 1.28 -0.38; O 1.92 1.27 2.37; O 0.40 1.31 -3.04; O -1.14 -1.63 2.85"}, "cell's_gap_eV": {"r²SCAN": 1.08, "HSE06": 2.11, "DD-PBE0": 2.85, "HISS": 3.04, "HSE06, relaxed": 2.16}, "calculated_static_permittivity_in_the_correction": 14.3, "charges": [{"charge": "+1", "starting_structures": "25", "it_is": "a chloride ion", "its_anions": [{"atom": "Cl", "its_metals_(and_how_many_O_each_has)": "In at 2.49 Å (4 O), Zn at 2.66 Å (4 O), Zn at 2.79 Å (4 O), In at 2.79 Å (5 O), In at 2.84 Å (5 O)", "Bader_charge_e": -0.64}], "from_the_chosen_site_Å": 0.66, "film's_change": {"furthest_move": "O by 2.11 Å", "move_over_0.5_Å": "6 O, 3 Zn and 2 In", "bonds_broken": "6 In–O and 4 Zn–O", "bonds_made": "6 In–O and 4 Zn–O"}, "atoms_within_3.5_Å_xyz": "Cl 0.00 0.00 0.00; In 1.86 -1.59 -0.44; Zn 0.81 2.49 0.49; Zn -1.63 -2.12 0.79; In -1.41 1.51 -1.88; In 0.20 0.36 2.80; O -1.38 1.63 2.06; O 1.64 -0.73 -2.47; O -1.28 -1.14 2.58; O -0.86 -2.87 -0.81; O 1.69 1.72 2.09; O 2.53 1.90 -0.54; O -0.59 3.06 -0.80; O -2.21 -0.40 -2.37; O -3.25 -0.90 0.62; O 1.37 -3.08 0.91", "its_own_atoms'_wavenumbers_cm⁻¹": [261, 184, 173], "formation_energy_eV": {"r²SCAN": 0.47, "HSE06": 0.67, "DD-PBE0": 0.98, "HISS": 1.01, "HSE06, relaxed": 0.71}, "of_which_the_images'_correction_in_r²SCAN_eV": 0.06, "to_add_for_a_free_energy_eV": {"against": "1 bar of Cl₂ and 0.2 bar of O₂"}}, {"charge": "−1", "starting_structures": "34, of which 34 shared their charge with a band, or had no bond to hold it", "no_form": "r²SCAN found none here, and the hybrids weren't tried."}], "levels_from_the_conduction_edge_eV": "None was found: in r²SCAN no form kept further electrons at the defect, so there it's probably a shallow donor.", "formation_energy_of_this_site's_bare_vacancy,_before_any_settling_elsewhere,_by_charge_eV": {"+2": {"r²SCAN": 2.54, "HSE06": 2.79, "DD-PBE0": 3.46, "HISS": 4.04, "HSE06, relaxed": 2.85}, "0": {"r²SCAN": 2.99, "HSE06": 2.75, "DD-PBE0": 2.78, "HISS": 3.2, "HSE06, relaxed": 2.77}}, "energy_of_filling_it_from_½Cl₂,_with_electrons_at_the_conduction_edge_eV": {"from charge 0 to +1": {"r²SCAN": -2.52, "HSE06": -2.09, "DD-PBE0": -1.8, "HISS": -2.2, "HSE06, relaxed": -2.06}, "from charge +2 to +1": {"r²SCAN": -2.07, "HSE06": -2.13, "DD-PBE0": -2.49, "HISS": -3.03, "HSE06, relaxed": -2.14}}, "if_it_parts_into_that_vacancy_and_a_distant_ion": {"added_ions_compared_in_this_cell": 1, "formation_energy_of_the_lowest_at_−1_eV": {"r²SCAN": -0.64, "HSE06": -0.43, "DD-PBE0": -0.78, "HISS": -1.0, "HSE06, relaxed": -0.46}, "its_sum_with_the_neutral_vacancy's_eV": {"r²SCAN": 2.36, "HSE06": 2.32, "DD-PBE0": 2.0, "HISS": 2.21, "HSE06, relaxed": 2.31}, "level_(+1/−1)_with_that_sum,_from_the_conduction_edge_eV": {"r²SCAN": 0.94, "HSE06": 0.83, "DD-PBE0": 0.51, "HISS": 0.6, "HSE06, relaxed": 0.8}}, "notes": ["At charge +1, this is the form into which it settled while its hops were searched, 0.20 eV under the first search's lowest in r²SCAN. ", "At charge +1, the film doesn't go back once the defect is undone, but in r²SCAN stays 0.13 eV over where it began."], "note_on_the_runs": "A run of rough relaxations has up to four, with the time of all and the steps of the longest.", "run_times": ["rough r²SCAN relaxations of a search, in our DFT code, 25 runs (168 atoms): 100 to 1,548 s each on 4 vCPUs (AMD EPYC, Intel Xeon).", "relaxations with a learned potential, and not DFT (168 atoms): 7 s on one shared H100.", "r²SCAN relaxation and single point, in our DFT code, 4 runs (168 atoms): 250 to 587 s each on 8 vCPUs (AMD EPYC, Intel Xeon).", "single points in HSE06, DD-PBE0, HISS, with the search for lower states, in our DFT code (168 atoms): 40 s on one H100.", "HSE06 relaxation and single point, in our DFT code, 2 runs (168 atoms): 23 to 32 s each on one H100.", "r²SCAN force constants by finite differences, in our DFT code, 3 runs (168 atoms): 263 to 546 s each on 8 vCPUs (AMD EPYC, Intel Xeon).", "the molecule Cl₂ in each method, with its modes, in our DFT code (2 atoms): 215 s on 8 vCPUs (AMD EPYC 9755).", "the molecule O₂ in each method, in our DFT code (2 atoms): 43 s on one H200.", "single points in HSE06, DD-PBE0, HISS, with the search for lower states, in our DFT code (168 atoms): 661 s on 16 vCPUs (AMD EPYC).", "rough r²SCAN relaxations of a search, in our DFT code (168 atoms): 58 s on 8 vCPUs (AMD EPYC).", "r²SCAN relaxation and single point, in our DFT code (168 atoms): 18 s on one H200.", "single points in HSE06, DD-PBE0, HISS, with the search for lower states, in our DFT code (168 atoms): 40 s on one H200.", "HSE06 relaxation and single point, in our DFT code (168 atoms): 23 s on one H200.", "single points in r²SCAN, HSE06, DD-PBE0, HISS, with the search for lower states, in our DFT code (168 atoms): 125 s on one H100.", "single points in HSE06, with the search for lower states, in our DFT code (168 atoms): 44 s on one H200."]}